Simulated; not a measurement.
{"formula": "Sr5Pd2In", "space_group": "I4/mcm", "property": "surface energy and work function", "of": {"face": "(1 0 1)", "termination": "half a plane of Sr, with Sr at 0.25 Å and Pd at 0.88 Å beneath it as cut"}, "method": {"name": "r²SCAN on a slab", "program": "dft", "known_error": "In our r²SCAN tests, work functions were 0.2 eV too low on average and up to 0.7 (37 faces of 16 crystals), and five elements' mean surface energies within 21% of measurement; compounds' are untested."}, "notes": ["The surface stress is rough: in our test on one face of a metal, it went from 0.8 to 1.9 N/m with the mesh and the thickness.", "The cut leaves half of one plane on each side, and a face that ends in a whole plane can have very different values.", "The cut breaks 10.9 Sr–Sr (3.75 to 4.03 Å), 8.2 Sr–Pd (3.23 to 3.34 Å), 6.8 Sr–In (3.57 to 3.86 Å) and 1.4 Pd–Pd (2.82 Å) bonds per nm², for the two new faces together.", "The slab is bare and stoichiometric. A learned potential (PET-OMat) chose its cut and starting positions, from which r²SCAN relaxed it. A reconstruction may have been missed, and no other thickness was tried."], "caution": "Some of these results are doubtful; see the notes after them.", "structure": {"cell": {"a": 8.375, "c": 15.43}, "sites": [["Sr", "4c", 0, 0, 0], ["Sr", "16l", 0.1702, 0.6702, 0.136], ["Pd", "8h", 0.3808, 0.8808, 0], ["In", "4a", 0, 0, 0.25]], "relaxed_in": "r²SCAN", "starting_structure": "a calculated one from the Alexandria database", "slab": {"atoms": 64, "thickness_A": 14.7, "surface_cell": {"a": 9.73, "b": 15.32, "gamma": 99.4}}}, "values": {"surface_energy_J_per_m2": 0.57, "work_function_eV": 2.42, "tensile_surface_stress_averaged_over_directions_N_per_m": 0.4, "outer_atoms_move_out_from_slab_middle_A": {"Sr": 0.11}}, "ground_state": {"method": "r²SCAN", "program": "dft", "energy_above_hull_meV_per_atom": 0, "magnetic_order": "none"}, "notes_on_the_results": {"notes": ["Relaxing moves Sr atoms by up to 2.4 Å, so the values are of a face that has rearranged, and may no longer end as it was cut.", "Another cut of this face gives 0.58 J/m², as the mean of its two sides."]}, "run_times": {"this_property": ["The learned potential PET-OMat, first guess at the structure, which DFT may not use (16 atoms): 10 s on 4 vCPUs (Intel Xeon).", "The learned potential PET-OMat, screening and relaxations of candidate slabs, 4 runs (at most 112 atoms): from 39 s (1 face) to 3.1 min (13 faces) on 16 vCPUs (Intel Xeon), summing to 5.5 min.", "r²SCAN relaxation in a fixed cell, 6 runs (cell with vacuum): from 70 s (32 atoms, 16 k-points, 5 steps) to 6.0 min (64 atoms, 12 k-points, 5 steps) on 16 vCPUs, summing to 13 min.", "r²SCAN single point, 10 runs: from 52 s (32 atoms, 49 k-points, cell with vacuum) to 3.8 min (64 atoms, 24 k-points, cell with vacuum) on 16 vCPUs (Intel Xeon), summing to 18 min.", "Together these used 9.8 vCPU-hours.", "These runs were for 6 cuts of its faces together."]}}